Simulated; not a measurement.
{"formula": "MoFeNi2", "space_group": "I-4m2", "property": "magnetocrystalline anisotropy and orbital moments", "method": {"name": "r²SCAN with spin–orbit coupling, in the projected form, by second variation, summed by tetrahedra", "program": "dft", "known_error": "On 20 ferromagnetic metals in our tests, given their measured structures and orders, it had the measured easy direction for 16 and the anisotropy constant within a factor of two for 10, but another order can reverse its sign. r²SCAN has no unique form for spins that can tilt. On 60 random magnets with small cells, in the DFT code but with smearing, older PAW data and coarser k-meshes, the spin–orbit part in its multicollinear form, which we trust less, differed from the projected form's by a median of 21%, and had the other sign for 6. In the projected form, second variation came within 10% of self-consistent runs for 56 of the 58 of those that had both."}, "notes": ["The anisotropy is for 0 K, and includes the dipolar energy. We haven't tested the orbital moments against measurements.", "An element's sites are numbered as they come in the structure.", "The remaining notes are on the crystal's structure and ground state.", "r²SCAN puts the magnetic metals Cr, Fe and Co too low in energy beside many of their compounds, so one that has been made can seem unstable, most of all where that element is among its competing phases.", "r²SCAN can give a metal moments that are too large, or that the real one lacks, and can choose the wrong order."], "structure": {"cell": {"a": 3.638, "c": 7.2}, "sites": [["Mo", "2a", 0, 0, 0], ["Fe", "2c", 0, 0.5, 0.25], ["Ni", "2b", 0, 0, 0.5], ["Ni", "2d", 0, 0.5, 0.75]], "relaxed_in": "r²SCAN", "starting_structure": "a calculated one from the Alexandria database"}, "values": {"anisotropy_constant_MJ_per_m3": -1.44, "anisotropy_energy_meV_per_magnetic_atom": -0.43, "easy_plane_at_right_angles_to": "c", "direction_is_clear_of_the_k_point_error": true, "field_that_turns_it_out_of_the_plane_T": 14, "spin_magnetisation_T": 0.26, "orbital_moments_μB": {"spins along c": {"Mo": 0.01, "Fe": 0.047, "Ni1": 0.007, "Ni2": 0.014}, "spins along a": {"Mo": 0.005, "Fe": 0.044, "Ni1": -0.003, "Ni2": 0.015}}}, "ground_state": {"method": "r²SCAN", "program": "dft", "energy_above_hull_meV_per_atom": 186, "magnetic_order": "ferrimagnetic"}, "notes_on_the_results": {"notes": ["Spin–orbit coupling is added to the collinear state by second variation. In r²SCAN the spin moments within atomic spheres are Mo −0.75, Fe 2.30, Ni2 −0.21 μB. The magnetic atoms are taken to be those of Fe.", "The spins lie in the plane at right angles to c. Along c they cost 0.43 meV per magnetic atom more, so K = −1.44 MJ/m³, to within about 0.08 from the k-points and how they are summed.", "In meV per magnetic atom, the energy along a less that along c is made of −0.363 from spin–orbit coupling in second variation with smearing, −0.050 from removing the smearing and −0.016 from the dipolar fields between the atoms (without a sample's shape). Half the change in each element's spin–orbit energy is Mo −0.160, Fe −0.181, Ni −0.010. That splits what two elements cause together equally between them, and would add up to the first part if second order were exact.", "Orbital moments are means over a site's atoms, projected on orthogonalised (Löwdin) atomic orbitals, in second variation, and positive where parallel to the atom's spin.", "As a magnet it has no easy axis, and so no magnetic hardness.", "The dipolar part is summed over the spin density of the run without spin–orbit coupling. It leaves out each atom's field on itself, taking an atom to be all the points that lie nearest to it.", "In its projected form, r²SCAN sees the spin density only along the direction that is being tested, so a tilt of the spins away from that direction has no exchange field.", "The finest k-mesh has 23,328 points. The directions' energies are summed on it by tetrahedra, which have no smearing but converge more slowly with the k-mesh. The density, the spin and orbital moments and the elements' shares have a Gaussian smearing of 0.1 eV. The PAW data and the cutoff, of 561 eV, are the defaults of the DFT code."]}, "run_times": {"this_property": ["r²SCAN single point (4 atoms, 864 k-points, spin-polarised): 14 s on 4 vCPUs (Intel Xeon).", "NumPy and SciPy, dipolar sum over the spin density: 2 s on 4 vCPUs (Intel Xeon).", "r²SCAN single point with force-theorem magnetic anisotropy, continued from the converged state, 2 runs (4 atoms, 864 k-points, spin-polarised): 2.1 min (6,912-point k-mesh for the non-self-consistent bands) and 5.0 min (23,328-point k-mesh for the non-self-consistent bands) on 4 vCPUs (Intel Xeon).", "Together these used 30 vCPU-minutes."]}}